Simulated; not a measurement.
{"formula": "Sr10Al4Si6O", "space_group": "Immm", "property": "optical response and colour of a metal", "method": {"name": "r²SCAN", "program": "dft", "known_error": "In our tests on 21 metals, its reflectance near 633 nm missed the measured one by 4 percentage points in the median, but by 19 to 28 in copper, TiN and AuAl₂, and in an earlier test by 38 in VN."}, "notes": ["The spectrum is that of independent particles, without local fields or spin–orbit coupling. The free electrons' damping isn't calculated, but taken as 0.1 eV. The transitions between bands are smeared by 0.1 eV, and their lifetimes, which would smooth peaks and dips, are left out.", "A reflectance is a flat surface's at normal incidence, and the colour is that of its mirror reflection in daylight. They and ε are means over polarisations. The film is free-standing and has that mean ε, and the sunlight is AM1.5G. The sphere is far smaller than the wavelength, and a value for a range is a mean over photon energy. The dip is the lowest clear local minimum from 390 to 750 nm, and its place is only rough.", "The lowest plasmon is taken as the first energy at which ε₁ rises through zero with an ε₂ under 2, or under 5 if that zero is sharp. The strongest peak of energy loss can lie far higher. Over 8 eV ε₁ often grazes zero, so the plasmon can be many eV wide, and another zero could have counted. Its energy hasn't been tested against measurement."], "caution": "Some of these results are doubtful; see the notes after them.", "structure": {"cell": {"a": 4.827, "b": 13.344, "c": 18.454}, "sites": [["Sr", "2a", 0, 0, 0], ["Sr", "2c", 0.5, 0.5, 0], ["Sr", "4g", 0, 0.3137, 0], ["Sr", "4j", 0.5, 0, 0.3451], ["Sr", "8l", 0, 0.1622, 0.1936], ["Al", "8l", 0, 0.3427, 0.4293], ["Si", "4j", 0.5, 0, 0.1456], ["Si", "8l", 0, 0.179, 0.3687], ["O", "2d", 0.5, 0, 0.5]], "relaxed_in": "r²SCAN", "starting_structure": "a calculated one from the Materials Project"}, "values": {"unscreened_plasma_energy_of_free_electrons_eV": 1.28, "least_unscreened_plasma_energy_over_polarisations_eV": 0.22, "polarisation_of_plasmon_and_onset": "along a", "lowest_plasmon_eV": 11.96, "interband_onset_eV": null, "reflectance_percent": {"450 nm": 39, "550 nm": 41, "633 nm": 41, "650 nm": 40}, "permittivity_at_633_nm": {"ε1": 10, "ε2": 13}, "dip_in_reflectance": {"wavelength_nm": 420, "reflectance_percent": 37}, "interband_ε2": {"0.5 eV": 7.2, "0.75 eV": 11, "1 eV": 7.5, "1.25 eV": 9.9, "1.5 eV": 8.7, "2 eV": 13, "3 eV": 9.3, "5 eV": 5.8}, "colour_CIELAB": {"L*": 70, "a*": 1, "b*": 2, "C*": 2}, "sunlight_absorbed_by_an_opaque_piece_percent": 62, "daylight_through_a_10_nm_film_percent": 33, "width_of_hyperbolic_range_eV": 0.25, "absorption_of_a_small_sphere_in_water_um2_per_um3": {"400 to 700 nm": 14, "700 to 1350 nm": 3.8}, "mean_interband_ε2_from_800_to_2500_nm": 8.9}, "ground_state": {"method": "r²SCAN", "program": "dft", "energy_above_hull_meV_per_atom": 11, "magnetic_order": "none"}, "notes_on_the_results": {"notes": ["The free electrons' plasma energy is 1.28 eV (2.2 along a, 0.2 along b and 0.3 along c). The plasmon is given for light polarised along a, where the crystal conducts best. That polarisation's ε₁ first rises through zero at 0.69 eV, but with an ε₂ of 3.9 that is too damped to count as a plasmon. With such a loss a zero counts only if its width is under a fifth of its energy, and this one's width is 0.27 eV, which depends on the assumed damping. The lowest zero that is sharp, or has little loss, is the plasmon at 11.96 eV.", "Up to 8 eV, the mean ε₂ of the transitions between bands has local peaks of 11 at 0.7 eV and 14 at 2.1 eV. For light polarised along a, the ε₂ of the transitions between bands is already over 1 at 0.3 eV, the lowest energy that is looked at, so no onset is given. A clear window, in which it stays under 1 just above the plasmon, is looked for only where the plasmon lies under 5 eV.", "At 633 nm, by axis, ε is 10 + 9.3i along a, 8.7 + 17i along b and 11 + 12i along c. Depending on the polarisation, it reflects 36% along a, 46% along b and 40% along c, a contrast of 10 points.", "The absorption of a small sphere of it in water has no strong, clear peak between 0.5 and 5 eV, but rises to 84 μm² per μm³ by 5 eV. The sphere's plasmon needs ε₁ near −3.5 and a small ε₂.", "From 0.3 eV, the lowest energy that is looked at, to 0.55 eV the crystal is hyperbolic: ε₁ is negative for one polarisation and positive for another, and in both larger in size than ε₂. The loss matters least at 0.30 eV, where ε is −35 + 21i along a, 25 + 8.0i along b and 21 + 4.7i along c. Its upper end is set by the negative ε₁, and just beyond it ε is −5.0 + 5.2i along a.", "Its free electrons move almost only along one direction. Such a metal often opens a gap by a Peierls distortion, which needs a larger cell or less symmetry than the relaxation allows."]}, "run_times": {"this_property": ["r²SCAN single point with independent-particle optics (21 atoms, 135 k-points, 211 empty bands): 43 min on 16 vCPUs (AMD EPYC)."]}}